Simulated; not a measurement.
{"formula": "HfTi2Ni2Pd2As4", "space_group": "Pm", "property": "orbital make-up of the electronic states", "method": {"name": "r²SCAN, with Löwdin's projections of the states", "program": "our DFT code", "known_error": "In our tests on 61 crystals, our DFT code and VASP agreed within 0.05 eV on a centre and 1 point on a share nine times in ten, but another choice of orbitals often changes a share by 10 to 60% of itself, and typically moves a centre by 0.1 eV, or by 0.3 for an early metal's d and 0.7 for a metal's p."}, "notes": ["Our DFT code projects the states on free atoms' orbitals, made orthogonal by Löwdin's method, and our own script averages over energy, so counts and shares are approximate.", "A shell's centre is the mean energy of the middle 80% of its filled states, over all its element's atoms, and its marks are the means around their 10% and 90% points. Its count includes its share of the bonds, so a formally empty shell has one too.", "Energies are from the Fermi level, and states are counted down to −12 eV, or −17 for Hf 5d, Ti 3d, As 4s and As 4p. A shell may have gaps between its marks, so its centre is a mean and needn't be a level. Weight in a distant band can pull a mark far out, and the centre too.", "Densities of states are of both spins, and are converged to about 5%, except beside narrow peaks and in dips. Those at the Fermi level are averaged over about 0.1 eV, so beside a steep edge they take in its tail.", "The rest of the states lies in shells that aren't named, such as most elements' outer s, or in no orbital, as between the atoms. Most metals' empty p shells aren't projected on, so their neighbours' counts and shares take in part of that weight.", "These states are calculated without spin–orbit coupling, which would split Hf 5d."], "caution": "The crystal's structure or ground state is in some doubt; see the notes after the results.", "structure": {"cell": {"a": 6.364, "b": 3.791, "c": 7.304, "beta": 90.6}, "sites": [["Hf", "1a", 0, 0, 0], ["Ti", "1b", 0.0756, 0.5, 0.6126], ["Ti", "1b", 0.5637, 0.5, 0.4907], ["Ni", "1a", 0.9202, 0, 0.3645], ["Ni", "1b", 0.1605, 0.5, 0.2549], ["Pd", "1a", 0.3819, 0, 0.7416], ["Pd", "1b", 0.6832, 0.5, 0.8767], ["As", "1a", 0.2957, 0, 0.4035], ["As", "1a", 0.794, 0, 0.6621], ["As", "1b", 0.2872, 0.5, 0.9471], ["As", "1b", 0.776, 0.5, 0.2073]], "relaxed_in": "r²SCAN", "starting_structure": "a calculated one from the Open Quantum Materials Database"}, "values": {"filled_shells": {"Hf 5d": {"electrons_per_atom": 3.1, "centre_eV": -3.41, "lower_mark_eV": null, "upper_mark_eV": -0.9}, "Ti 3d": {"electrons_per_atom": 2.9, "centre_eV": -2.31, "lower_mark_eV": -6.2, "upper_mark_eV": -0.6}, "Ni 3d": {"electrons_per_atom": 8.9, "centre_eV": -2.44, "lower_mark_eV": -4.3, "upper_mark_eV": -1.1}, "Pd 4d": {"electrons_per_atom": 9.2, "centre_eV": -3.86, "lower_mark_eV": -5.7, "upper_mark_eV": -1.9}, "As 4s": {"electrons_per_atom": 1.6, "centre_eV": -12.24, "lower_mark_eV": -13.1, "upper_mark_eV": -7.8}, "As 4p": {"electrons_per_atom": 3.8, "centre_eV": -4.38, "lower_mark_eV": -6.6, "upper_mark_eV": -1.3}}, "states_at_the_fermi_level_per_eV_per_atom": 0.15, "mean_states_per_eV_per_atom_in_ranges_from_the_fermi_level": {"−1.5 to 0 eV": 0.57, "−0.3 to 0 eV": 0.16, "0 to 0.3 eV": 0.52, "0 to 1.5 eV": 0.72}, "shares_at_the_fermi_level_percent": {"Ti 3d": 44, "Ni 3d": 19, "As 4p": 15, "Hf 5d": 9, "Pd 4d": 7, "As 4s": 1, "the rest": 4}, "states_at_the_fermi_level_per_eV_per_atom_of_its_element": {"Hf 5d": 0.16, "Ti 3d": 0.37, "Ni 3d": 0.16, "Pd 4d": 0.063, "As 4s": 0.005, "As 4p": 0.065}}, "ground_state": {"method": "r²SCAN", "program": "our DFT code", "energy_above_hull_meV_per_atom": 7, "magnetic_order": "none"}, "notes_on_the_results": {"notes": ["Part of Hf 5d lies far down, among the s bands, which pull its lower mark down to −8.9 eV, so that isn't given as a value.", "Within 1.5 eV of the Fermi level the density of states, per eV and atom and averaged over about 0.1 eV, is highest (1.06) at −0.80 eV. Within 1.5 eV of the Fermi level it is lowest (0.13) at −0.05 eV.", "The remaining notes are on the crystal's structure and ground state.", "The ground state's bands, in r²SCAN, touch or overlap only slightly, and that functional can close a real gap."]}, "run_times": {"this_property": ["Our DFT code, r²SCAN single point with density of states (11 atoms, 270 k-points, 1,683-point k-mesh for the density of states): 89 s on 16 vCPUs (AMD EPYC)."]}}